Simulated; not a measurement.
{"formula": "Li2MgNiF6", "space_group": "R3", "property": "band gap", "method": {"name": "HSE06, without phonons or spin–orbit coupling", "program": "dft", "known_error": "In our tests on 44 magnetic insulators of 3d metals, HSE06 missed the measured gap, mostly an edge of absorption, by 0.7 eV on average, and was usually too wide."}, "notes": ["Excitations within a partly filled d shell can absorb light far below this gap.", "Coordinates of k are in the reciprocal axes of the conventional cell.", "The remaining notes are on the crystal's structure and ground state.", "r²SCAN+U can choose the wrong magnetic order, or give one to a crystal that really has none."], "caution": "The crystal's structure or ground state is in some doubt; see the notes after the results.", "structure": {"cell": {"a": 5.018, "c": 13.703}, "sites": [["Li", "3a", 0, 0, 0], ["Li", "3a", 0, 0, 0.4983], ["Mg", "3a", 0, 0, 0.2054], ["Ni", "3a", 0, 0, 0.7037], ["F", "9b", 0.0258, 0.6756, 0.2771], ["F", "9b", 0.0295, 0.3559, 0.7783]], "relaxed_in": "r²SCAN+U (U = 2.4 eV on Ni)", "starting_structure": "a calculated one from the Alexandria database"}, "values": {"band_gap_eV": 6.59, "gap_type": "direct", "valence_top_at": "zone-boundary point k = (0, 0.5, 1)", "conduction_bottom_at": "zone-boundary point k = (0, 0.5, 1)", "least_direct_gap_eV": 6.59, "sizes_of_the_largest_moments_within_atomic_spheres_μB": {"Ni": 1.76}}, "ground_state": {"method": "r²SCAN+U", "program": "dft", "energy_above_hull_meV_per_atom": 13, "band_gap_eV": 5.49, "magnetic_order": "ferromagnetic", "kind_of_order_is_decided_in_this_method": false}, "notes_on_the_results": {"notes": ["Both edges belong to the minority spin.", "The remaining notes are on the crystal's structure and ground state.", "The magnetic order is undecided, since the lowest states are too close to rank with confidence.", "The gap depends on the order: in r²SCAN+U and on the same k-points, another state, with opposed spins and no net moment, has a gap that is 0.10 eV wider."]}, "run_times": {"this_property": ["HSE06 single point (10 atoms, 4×4×4 k-mesh, spin-polarised): 21 s on 16 vCPUs (Intel Xeon)."]}}